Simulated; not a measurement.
{"formula": "Mg2RhIn2", "space_group": "I4_1/amd", "property": "electric field gradients and quadrupole couplings", "method": {"name": "r²SCAN", "program": "dft", "known_error": "In our tests on 74 crystals, 83 quadrupole couplings of various elements lay typically 10% from the measured ones, and within 25% four times in five, though small ones can be far off."}, "notes": ["The gradients are for atoms at rest. Vzz is the tensor's principal value of largest size. A coupling is the size of eQVzz/h, for the isotope's tabulated quadrupole moment Q (Stone, IAEA, INDC(NDS)-0833, 2021).", "Spin–orbit coupling is left out, which can move the gradients at and beside In. In our tests it moved some heavy elements' by next to nothing, and Bi's in Bi₂Se₃ by over half."], "caution": "Some of these results are doubtful; see the notes after them.", "values": {"sites": {"Mg": {"Vzz_1e21_V_per_m2": 1.64, "asymmetry": 0.94, "isotope": "25Mg", "quadrupole_coupling_size_MHz": 7.91, "highest_NQR_line_MHz": 2.11}, "Rh": {"Vzz_1e21_V_per_m2": 2.56, "asymmetry": 0.0}, "In": {"Vzz_1e21_V_per_m2": -11.7, "asymmetry": 0.09, "Vzz_axis": "at right angles to c", "isotope": "115In", "quadrupole_coupling_size_MHz": 219, "highest_NQR_line_MHz": 36.5}}}, "structure": {"origin_choice": 2, "cell": {"a": 4.534, "c": 20.536}, "sites": [["Mg", "8e", 0, 0.25, 0.1934], ["Rh", "4a", 0, 0.75, 0.125], ["In", "8e", 0, 0.25, 0.0511]], "relaxed_in": "r²SCAN", "starting_structure": "a calculated one from the Alexandria database"}, "ground_state": {"method": "r²SCAN", "program": "dft", "energy_above_hull_meV_per_atom": 91, "magnetic_order": "none"}, "notes_on_the_results": {"notes": ["Among the atoms of In, Vzz lies along 2 different directions.", "By Löwdin's projections, In's p orbital along the axis of Vzz holds 0.87 electrons, and the two across it 0.86 each on average. These counts move charge from anions to cations, so they compare only between sites with like neighbours, and to about 0.03 electron. In our tests an imbalance of under 0.2 electron followed the gradient poorly.", "At Mg and Rh, a coarser mesh of k-points may change the gradient by up to a quarter, or by 0.04 × 10²¹ V/m² where it is small.", "Where the asymmetry is near 1, Vzz's sign and axis say little."]}, "run_times": {"this_property": ["r²SCAN single point with electric field gradients, 2 runs (10 atoms): 16 s (1,125 k-points) and 22 s (1,944 k-points) on 16 vCPUs (Intel Xeon).", "r²SCAN single point (10 atoms, 512 k-points): 45 s on 4 vCPUs (Intel Xeon).", "Together these used 13 vCPU-minutes."]}}